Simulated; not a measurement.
{"formula": "Ca3Se2S", "space_group": "P-3m1", "property": "refractive index and optical absorption", "method": {"name": "r²SCAN+rVV10 by independent particles, moved to HSE06's gap, without excitons, local fields, phonons or spin–orbit coupling", "program": "dft", "known_error": "In our tests on 54 crystals with direct gaps over 1.2 eV, it missed the refractive index measured below the gap by 3% on average, while Abbe numbers were about a quarter too high, and absorption near the edge was often only half the measured."}, "notes": ["The onsets share the error of HSE06's gap. In our tests on 150 semiconductors to which it gave 1 to 4 eV, HSE06 missed the measured gap by 0.3 eV on average, and was up to about 1 eV too narrow in ionic ones.", "The remaining notes are on the crystal's structure and ground state.", "The gap in r²SCAN+rVV10 is typically 20 to 30% too narrow, by our tests."], "caution": "Some of these results are doubtful; see the notes after them.", "values": {"refractive_index_at_long_wavelengths": 2.21, "electronic_permittivity": 4.87, "refractive_index_at_589_nm": 2.3, "birefringence_at_long_wavelengths": 0.001, "birefringence_at_589_nm": 0.001, "abbe_number": 17, "onset_of_direct_absorption_at_1_per_μm_eV": 3.95, "onset_above_band_gap_eV": 0.95, "onset_of_direct_absorption_at_10_per_μm_eV": 4.11, "direct_absorption_at_589_nm_per_μm": 0, "efficiency_of_an_ideal_solar_cell_0.5_μm_thick_by_direct_absorption_percent": 0.0}, "structure": {"cell": {"a": 4.122, "c": 10.1}, "sites": [["Ca", "1a", 0, 0, 0], ["Ca", "2d", "1/3", "2/3", 0.341], ["Se", "2d", "1/3", "2/3", 0.8296], ["S", "1b", 0, 0, 0.5]], "relaxed_in": "r²SCAN+rVV10", "starting_structure": "a calculated one from the Open Quantum Materials Database"}, "ground_state": {"method": "r²SCAN+rVV10", "program": "dft", "energy_above_hull_meV_per_atom": 6, "magnetic_order": "none"}, "notes_on_the_results": {"notes": ["Every transition is moved up by 0.62 eV, which makes the least direct gap 3.95 eV, as in HSE06. The band gap in HSE06 is 3.00 eV, and without phonons nothing is absorbed between the two.", "The transition across r²SCAN+rVV10's least direct gap, at M, is allowed: its Kane energy 2|p|²/m is 2.05 eV, as a mean over polarisations (3.1 across c and 0.00 along c). Another strong transition lies only 0.12 eV higher, and isn't counted.", "Some polarisation reaches 1 per μm at 3.95 eV, and at 4.05 eV all of them do, a spread of 0.10 eV. By axis, it is first reached at 3.95 eV across c and 4.05 eV along c.", "Up to 11 eV, the mean ε₂, smoothed by 0.1 eV, has a peak of 7.6 at 6.9 eV.", "Sunlight (AM1.5G) offers 1.9 mA/cm² above the band gap of 3.00 eV, of which a film 500 nm thick on a mirror, with no reflection at its front, absorbs 0.0 by direct transitions. With only the radiative loss of a perfect absorber with that gap, a film's efficiency would be 0.0%. With so indirect a gap a real film also absorbs with a phonon's help, as silicon does, and could be far more efficient.", "Spin–orbit coupling, which is left out, narrows the least direct gap by 0.06 eV, and may move the onsets by as much."]}, "run_times": {"this_property": ["HSE06 single point (6 atoms, 72 k-points): 10 s on 16 vCPUs (AMD EPYC).", "r²SCAN+rVV10 single point with independent-particle optics (6 atoms, 144 k-points, 77 bands, k·p interpolation between the k-points): 27 s on 4 vCPUs (AMD EPYC).", "r²SCAN+rVV10 single point with independent-particle optics (6 atoms, 144 k-points, 1 k-point for the optics, 28 empty bands): 12 s on 4 vCPUs (AMD EPYC).", "Together these used 5.3 vCPU-minutes."]}}